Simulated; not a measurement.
{"property": "capture of carriers at a defect's level", "host": "β-Si₃N₄", "formula": "Si3N4", "space_group": "P6_3/m", "defect": "an interstitial Ir", "symbol": "Ir_i", "level": "(+2/+1)", "series": ["Capture at the levels of Ir_i in β-Si₃N₄", "Capture at the (+2/+1) level of Ir_i in β-Si₃N₄, alone and with a neighbouring defect", "Capture at the (+2/+1) level of interstitials in β-Si₃N₄", "Capture at the (+2/+1) level of interstitial Ir, in several hosts"], "method": "Every value is calculated by DFT, and not measured, in our plane-wave PAW DFT code. Each is under its method's name: the screened hybrid HSE06; DD-r²SCAN, which is r²SCAN with a share of 1/ε∞ = 0.248 of unscreened exact exchange; the middle-range hybrid HISS; or plain r²SCAN, whose gap is too narrow. The cell has 168 sites, on r²SCAN's lattice, with one mean-value k-point and smooth cutoffs centred on 480 eV (HSE06 and HISS) and 570 eV (DD-r²SCAN and r²SCAN). Each charge's start came from a search of many sites, shapes and spins in r²SCAN and HSE06. HSE06 relaxed those starts. To find two states that a downhill path joins, one charge's structure is then given the other charge and relaxed. Each method relaxed both states at those spins, and followed each along the line through the minima, with closed shells kept unpolarised. Lower electronic states were searched for at both minima's structures, and not at the other points. The points take a looser SCF tolerance than the default, which moved a test's energy by under 0.2 meV. Where the carrier leaves its orbital on the defect, the difference of the two curves is extended as a straight line. Levels have Kumagai and Oba's correction (Phys. Rev. B 89, 195205), and count from that method's own band edges. The ions beyond the cell are added, as a second vibration that a point charge displaces, to the relaxation energies, Huang–Rhys factors, light, barriers and cross-sections. Cross-sections follow Alkauskas, Yan and Van de Walle (Phys. Rev. B 90, 075202), on each method's anharmonic curves. All take HSE06's electron–phonon coupling with the bands within 26 meV of the edge, uncorrected for the cell's charge, and a point charge's Sommerfeld factor at HSE06's harmonic mean mass. That analysis is by our own code. There is no spin–orbit coupling, dispersion term, vibrational entropy or narrowing of the gap by vibrations.", "lab_check": {"result": "This kind missed most of the marks that were set before it was compared with measurements. Only its levels passed. The figures are HSE06's, mostly for Si, Ge and GaN, and no gate oxide or silicon nitride was checked.", "levels": "Passed in HSE06 and DD-r²SCAN, and missed in the other two. 55 of 57 were found, and missed by 0.13 eV on average (10% of the gap), and by up to 0.67. DD-r²SCAN's missed by 0.13, HISS's by 0.18 and r²SCAN's by 0.28. Differences within a host missed by 0.14 eV, which is 90% of their mean size, though those over 0.2 eV had the right sign in 93% of pairs. The only three in oxides (Ga₂O₃ and ZnO) were all about 0.4 eV too shallow (34 to 71% of their depth). HSE06's gaps of GaN and AlN are 8% too narrow, and the other hybrids' 5 to 16% too wide. Oxides' gaps may be further off.", "relaxation_energies": "Missed. 20 were too large by 0.17 eV on average (53% of the measured mean), as an offset and not a factor, and the other hybrids' were larger still. In GaN about 0.07 eV of that comes from how the measured ones are defined. Changes within a host were good to 28%, and those over 0.1 eV had the right sign in 96% of pairs. Ten phonon energies were 37% too low, largely as they leave out the ions beyond the cell.", "light": "Missed. All 16 energies were too low, by 0.45 eV on average (17%; DD-r²SCAN's missed by 12% and HISS's by 11%) and by up to 1.3 in ZnO, though changes over 0.2 eV within a host all had the right sign. Ten widths in GaN were within 11% on average, but their order was unreliable.", "cross_sections": "Missed badly. 30 of 44 got a value. The 16 that release under three times their relaxation energy were off by a median factor of 10, and by up to 10⁵. The other 14 were off by a median factor of about 6,000, and by up to 10¹⁰ or more, nearly all too low, as were all 7 at attractive centres.", "barriers": "Missed. The cross-sections' own had a value for only 11, which missed by 0.02 eV on average, or as much as their size. Of the 16 classical barriers on the curves, 8 were under 0.1 eV, and the rest were 0.12 to 2.3 eV. So a high barrier or a small cross-section here doesn't show that the real capture is slow."}, "known_error": "A random sample, of 69 levels of 25 defects, was repeated in HSE06 in a cell about twice as large, at one k-point. In gaps over 2 eV the levels moved by 0.3% of the gap on average, the relaxation energies by 1.5% of their mean and the barriers by 5% of theirs. In narrower gaps those were 1.3%, 7% and 27%, the last mostly in a few cases. Cross-sections typically moved under twofold, but at worst by over 10⁵ (in Ge). By the later, fuller set of those repeats, about one in nine distances between the minima, and one in seven Huang–Rhys factors, moved by 10% or more. Searching 26 crossings in all coordinates changed their barriers by about 20% of their mean, and lowered 5 by over 0.1 eV. In a small cell, VASP's HSE06 repeated 172 sums of the two relaxation energies to 0.3% of their mean in the wider gaps, and to 0.5% in the narrower. In one more it ended in another electronic state, and was 55% higher. A barrier that rests on an extended curve is rough. Searching 47 defects again, with three times the random moves, found a state that was over 0.1 eV lower at 5 of their 154 stable charges (3%), all in oxides.", "definitions": "Q is the mass-weighted distance along the straight line from the higher charge's minimum (x = 0) to the lower's (x = 1). A charge's relaxation energy is its energy at the other's structure above its own minimum. Its phonon energy is from the cell's curvature along Q about that minimum, and its Huang–Rhys factor counts the phonons in its relaxation. A barrier on the curves is the least classical energy at which the two states meet, with the carrier at its band's edge. Tunnelling or a crossing off the line can make a real activation energy far lower, and a repulsive centre's field adds to it. Marcus's is (released − λ)²/4λ, for the mean relaxation energy λ, where the two are within twofold. A capture is inverted if it releases more than the final charge's relaxation energy. Light's energies are vertical ones, between the level and that band's edge. They're given where they lie in the gap and both charges keep the carrier on the defect, and don't show that it glows. A width is at half height, for a Gaussian. It takes one vibration along the line for all those in the cell, and so is narrower than they would give wherever soft and stiff ones both take part. A cross-section is for direct capture by many phonons alone, into one final structure, and is the coefficient over √(3kT/m), with the density-of-states mass. It leaves out capture through excited or hydrogen-like states, other vibrations, Auger capture and light, so a real one can be far larger. The carrier is taken to be in its band, though many oxides trap holes by themselves. A host's atom between the sites, with an empty site beside it, has sometimes just swung aside by about 1 Å, with its bonds whole. A small v is a vacancy.", "notes_with_values_in_HSE06_unless_they_name_another_method": ["Some of these results are doubtful; see the notes after them."], "band_gap_eV": {"HSE06": 5.77, "DD-r²SCAN": 6.95, "HISS": 6.62, "r²SCAN": 4.99}, "level_above_valence_band_eV": {"HSE06": 1.54, "DD-r²SCAN": 1.88, "HISS": 1.96, "r²SCAN": 0.93}, "distance_between_the_minima_u½Å": {"HSE06": 1.88, "DD-r²SCAN": 1.86, "HISS": 1.86, "r²SCAN": 1.83}, "longest_move_of_an_atom_Å": {"HSE06": 0.21, "DD-r²SCAN": 0.2, "HISS": 0.2, "r²SCAN": 0.2}, "part_of_each_relaxation_energy_from_ions_beyond_the_cell_eV": 0.21, "states": [{"charge": 2, "net_spin_μB": 1, "structure_in_HSE06": "One Ir lies between the sites, with 6 N at 2.26 to 2.53 Å and 6 Si at 2.80 to 2.85 Å. Only an atom's twelve nearest neighbours are counted, and others may be as near as the last.", "relaxation_energy_eV": {"HSE06": 1.12, "DD-r²SCAN": 1.14, "HISS": 1.19, "r²SCAN": 1.02}, "phonon_energy_meV": {"HSE06": 52, "DD-r²SCAN": 53, "HISS": 54, "r²SCAN": 50}, "Huang_Rhys_factor": {"HSE06": 19.0, "DD-r²SCAN": 19.0, "HISS": 20.0, "r²SCAN": 18.0}}, {"charge": 1, "net_spin_μB": 2, "structure_in_HSE06": "One Ir lies between the sites, with 6 N at 2.46 Å and 6 Si at 2.81 Å. Only an atom's twelve nearest neighbours are counted, and others may be as near as the last.", "relaxation_energy_eV": {"HSE06": 1.12, "DD-r²SCAN": 1.17, "HISS": 1.21, "r²SCAN": 1.05}, "phonon_energy_meV": {"HSE06": 43, "DD-r²SCAN": 45, "HISS": 46, "r²SCAN": 42}, "Huang_Rhys_factor": {"HSE06": 23.0, "DD-r²SCAN": 23.0, "HISS": 23.0, "r²SCAN": 22.0}}], "electron_capture": {"reaction": "Ir_i(+2) + e⁻ → Ir_i(+1)", "centre": "attractive", "energy_released_eV": {"HSE06": 4.22, "DD-r²SCAN": 5.07, "HISS": 4.67, "r²SCAN": 4.06}, "barrier_rests_on_an_extended_curve_in": "HSE06, DD-r²SCAN, HISS and r²SCAN", "barrier_on_the_curves_eV": {"HSE06": "over 2.5", "DD-r²SCAN": "over 2.5", "HISS": "over 2.5", "r²SCAN": "over 2.5"}, "Marcus's_barrier_eV": {"HSE06": 2.14, "DD-r²SCAN": "over 2.5", "HISS": "over 2.5", "r²SCAN": 2.21}, "emitted_light_eV": {"HSE06": 3.1, "DD-r²SCAN": 3.9, "HISS": 3.46, "r²SCAN": 3.01}, "its_width_at_0_K_eV": {"HSE06": 0.63, "DD-r²SCAN": 0.65, "HISS": 0.66, "r²SCAN": 0.61}, "absorbed_light_that_frees_the_carrier_eV": {"HSE06": 5.34, "DD-r²SCAN": 6.21, "HISS": 5.86}, "doubts_on_the_cross_section": "In HSE06 the capture releases over three times its relaxation energy, where one vibration gives far too little, and other routes usually take over. The coupling along the line is very weak, as it is where symmetry forbids it, so other vibrations, or a band just past the edge, may carry the capture. An attractive centre often captures much faster through its hydrogen-like states.", "direct_multiphonon_cross_section_at_300_K_cm²": {"HSE06": "under 1e-24", "DD-r²SCAN": "under 1e-24", "HISS": "under 1e-24", "r²SCAN": "under 1e-24"}, "in_HSE06": {"coupling_eV_per_u½Å": 0.0, "coupling_taken_at": "Ir_i(+2)", "Sommerfeld_factor_at_300_K": 29.0}}, "hole_capture": {"reaction": "Ir_i(+1) + h⁺ → Ir_i(+2)", "centre": "repulsive", "energy_released_eV": {"HSE06": 1.54, "DD-r²SCAN": 1.88, "HISS": 1.96, "r²SCAN": 0.93}, "barrier_rests_on_an_extended_curve_in": "HSE06, DD-r²SCAN, HISS and r²SCAN", "barrier_on_the_curves_eV": {"HSE06": 0.03, "DD-r²SCAN": 0.1, "HISS": 0.11, "r²SCAN": 0.0}, "Marcus's_barrier_eV": {"HSE06": 0.04, "DD-r²SCAN": 0.11, "HISS": 0.12, "r²SCAN": 0.0}, "emitted_light_eV": {"HSE06": 0.43, "DD-r²SCAN": 0.74, "HISS": 0.76}, "absorbed_light_that_frees_the_carrier_eV": {"HSE06": 2.67, "DD-r²SCAN": 3.05, "HISS": 3.17, "r²SCAN": 1.98}, "doubts_on_the_cross_section": "The coupling along the line is very weak, as it is where symmetry forbids it, so other vibrations, or a band just past the edge, may carry the capture. With the coupling at Ir_i(+1) instead, HSE06 gives 8.9e-24 cm², though that coupling may be another orbital's.", "direct_multiphonon_cross_section_at_300_K_cm²": {"HSE06": 8.4e-22, "DD-r²SCAN": 1.8e-22, "HISS": 1.7e-22, "r²SCAN": 1.4e-21}, "its_range_among_the_hybrids_in_decades": 0.7, "in_HSE06": {"coupling_eV_per_u½Å": 0.0011, "coupling_taken_at": "Ir_i(+2)", "Sommerfeld_factor_at_300_K": 0.00019, "coefficient_at_300_K_cm³_per_s": 9.7e-15, "cross_section_cm²": {"150 K": 5.4e-23, "450 K": 3.1e-21}, "its_activation_energy_near_300_K_eV": 0.09}}, "agreement_between_methods": {"the_level_lies": {"in the gap's lower half": "HSE06, DD-r²SCAN, HISS and r²SCAN"}, "the_lower_barrier_on_the_curves_is": {"the hole's": "HSE06, DD-r²SCAN, HISS and r²SCAN"}, "the_electron's_capture_is": {"inverted": "HSE06, DD-r²SCAN, HISS and r²SCAN"}, "the_hole's_capture_is": {"inverted": "HSE06, DD-r²SCAN and HISS", "not inverted": "r²SCAN"}, "range_of_λ_among_the_hybrids_as_percent_of_its_mean": 7}, "atoms_in_HSE06": {"orbital_that_takes_the_carrier": "By Löwdin's projections at x = 0.5 and one k-point, which can make like atoms differ, it has 61% on Ir1 (mostly d), 8% on N2 (mostly p), 8% on N1 (mostly p), 8% on N3 (mostly p) and 8% on N4 (mostly p), and 1% on the half of the atoms that is furthest from the defect.", "bonds_and_near_distances_that_change_most_Å_from_+2_to_+1": ["N1–Ir1 2.259 → 2.458", "N2–Ir1 2.259 → 2.458", "N3–Ir1 2.260 → 2.457", "N4–Ir1 2.260 → 2.458", "N5–Ir1 2.532 → 2.457", "N6–Ir1 2.533 → 2.458"], "columns": "atom | place at x = 0, in Å from the defect's middle | move to x = 1, in Å | moments at x = 0 and 1, in μB | Bader charges likewise", "nearest_atoms": ["Ir1 | 0.00 0.00 0.00 | 0.00 0.00 0.00 | 0.71 1.52 | 0.72 0.38", "N1 | -0.87 1.96 0.70 | -0.12 0.17 0.03 | 0.00 0.06 | -2.22 -2.32", "N2 | 0.87 -1.96 -0.71 | 0.12 -0.17 -0.03 | 0.00 0.06 | -2.22 -2.32", "N3 | 2.14 -0.17 0.71 | 0.20 -0.03 0.03 | 0.00 0.06 | -2.22 -2.32", "N4 | -2.14 0.17 -0.71 | -0.20 0.03 -0.03 | 0.00 0.06 | -2.22 -2.32", "N5 | -1.39 -1.98 0.75 | 0.04 0.06 -0.02 | 0.10 0.06 | -2.31 -2.32", "N6 | 1.39 1.98 -0.75 | -0.04 -0.06 0.02 | 0.10 0.06 | -2.31 -2.32"]}, "curves_in_HSE06": {"columns": "x | Q in u½Å | the cell's energy in eV above its own minimum, of Ir_i(+2) | of Ir_i(+1). Brackets mark a point that the curve leaves out, as one charge's electrons are changing their state there or before it, and a dash one that wasn't obtained.", "points": ["-1.33 | -2.50 | 2.630 | (5.645)", "-1.01 | -1.90 | 1.426 | 4.159", "-0.69 | -1.30 | 0.625 | 2.879", "-0.37 | -0.69 | 0.163 | 1.807", "0.00 | 0.00 | 0.000 | 0.919", "0.25 | 0.47 | 0.067 | 0.497", "0.50 | 0.94 | 0.254 | 0.212", "0.75 | 1.41 | 0.543 | 0.051", "1.00 | 1.88 | (0.913) | 0.000", "1.41 | 2.65 | (1.309) | 0.125", "1.91 | 3.58 | – | 0.585", "2.42 | 4.54 | – | 1.403", "2.94 | 5.51 | – | 2.610"]}, "repeats": {"HSE06_in_84_sites_at_one_k_point": {"level_above_valence_band_eV": 1.6, "distance_u½Å": 1.88, "relaxation_energies_eV": [1.13, 1.14], "barriers_eV": {"electron": "over 2.5", "hole": 0.04}}, "HSE06_in_336_sites_at_one_k_point": {"level_above_valence_band_eV": 1.59, "distance_u½Å": 2.2, "relaxation_energies_eV": [1.13, 1.13], "barriers_eV": {"electron": "over 2.5", "hole": 0.04}, "cross_sections_at_300_K_cm²": {"electron": "under 1e-24", "hole": 1.5e-22}}}, "host_crystal": {"primitive_cell_Å": ["0.0000 0.0000 -2.9061", "3.8027 -6.5865 0.0000", "-7.6055 0.0000 0.0000"], "supercell_matrix": [[0, 2, 1], [0, 1, -1], [-4, -1, 0]], "nearest_image_Å": 13.2, "means_over_directions_in_r²SCAN": {"optical_permittivity": 4.02, "static_permittivity": 7.75, "mean_longitudinal_optical_phonon_meV": 130}, "masses_of_one_band_and_valley_in_HSE06": {"electron": {"density_of_states": 0.71, "harmonic_mean": 0.47}, "hole": {"density_of_states": 1.0, "harmonic_mean": 0.96}}}, "notes_on_the_results": {"notes_with_values_in_HSE06_unless_they_name_another_method": ["At the other charge's structure Ir_i(+1) has a lower electronic state than the one whose values are given: by 0.05 eV in HSE06 (net spin 0 μB).", "In HSE06, DD-r²SCAN, HISS and r²SCAN the carrier changes its orbital on the defect between the minima. The curves keep to one orbital, so barriers beyond that change are less sure."]}, "run_times": ["HSE06 relaxation and search for lower electronic states in our DFT code, 3 runs (169 atoms): 20 to 26 s each on one H200.", "HSE06 in our DFT code: both charges' relaxations, the points of both curves, and the searches for lower electronic states, 3 runs (85 to 337 atoms): 92 to 534 s each on one H200.", "HSE06 relaxation of the perfect supercell, and band edges in the primitive cell, in our DFT code, 3 runs (84 to 336 atoms): 14 to 27 s each on one H200.", "HSE06 electron–phonon couplings with the band edges in our DFT code, 2 runs (169 to 337 atoms): 117 to 433 s each on one H200.", "DD-r²SCAN in our DFT code: both charges' relaxations, the points of both curves, and the searches for lower electronic states (169 atoms): 236 s on one H200.", "DD-r²SCAN relaxation of the perfect supercell, and band edges in the primitive cell, in our DFT code (168 atoms): 15 s on one H200.", "HISS in our DFT code: both charges' relaxations, the points of both curves, and the searches for lower electronic states (169 atoms): 259 s on one H200.", "HISS relaxation of the perfect supercell, and band edges in the primitive cell, in our DFT code (168 atoms): 37 s on one H200.", "r²SCAN in our DFT code: both charges' relaxations, the points of both curves, and the searches for lower electronic states (169 atoms): 790 s on 32 vCPUs (Intel Xeon).", "r²SCAN relaxation of the perfect supercell, and band edges in the primitive cell, in our DFT code (168 atoms): 10 s on 32 vCPUs (AMD EPYC).", "two points in the RPA on HSE06's orbitals in our DFT code, in the small cell, 2 runs (85 atoms): 162 to 171 s each on one H200."]}